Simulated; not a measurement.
{"film": "amorphous InGaZnO₄", "defect": "one added H", "method": "Plane-wave PAW DFT in VASP 6.6.1, with the potentials In_d, Ga_d_GW, Zn, O and H, at 450 eV, in a periodic amorphous cell of about 72 metal atoms, made self-consistent at the one k-point (¼, ¼, ¼). Each run begins with a rough one in PBEsol, which in a charged cell gives a BRMIX warning, as it starts from neutral atoms. Every run is a single point at a structure that r²SCAN relaxed in our DFT code, in a cell that a learned potential had quenched. A defect's structure is a minimum from a search about one site. It needn't be the lowest there, nor its charge the stable one. The cell has one defect for about 100 O, and a uniform background cancels any charge. Its O are matched to the perfect film's by the least movement, which also names any vacant site, and a distance from the defect is from the nearest of that site and its H. r²SCAN and LAK are meta-GGAs, and HSE06 is a screened hybrid. A quadrupole coupling, as NMR sees it, is C_Q = eQV_zz/h, where V_zz is the largest principal value in size of the electric field gradient at the nucleus, with the atoms at rest and no spin. η is that tensor's asymmetry, from 0 to 1, and near 1 the sign of C_Q means little. Q is 2.85783 for ²H, −25.58 for ¹⁷O, 772 for ¹¹⁵In, 107 for ⁷¹Ga and 122 for ⁶⁷Zn, in mb (Pyykkö, Mol. Phys. 116, 1328, 2018), the last good to 8%. The cores are frozen, so their polarisation is left out. The atoms described are any H, any hydroxyl's O, the nearest metal to any H on metal and, where electrons are trapped, the nearby metal or pair of metals whose spheres gain most s electrons in r²SCAN. Beside an H, those must also match the metals that hold the electrons in our DFT code. If that leaves no O or no metal, the most changed one is added, which is that within 4 Å whose 1s level the defect moves most, up or down. In, Ga and Zn count as bonded to O within 2.65, 2.35 and 2.5 Å, and to H within 2.45, 2.2 and 2.25, and H to O within 1.3.", "film's_making": "The film is modelled by 8 cubic, periodic and stoichiometric cells of 168 atoms, with no surface and no hydrogen of their own. A learned potential cooled each from a melt, at 10 K/ps from 1,900 to 700 K, at no pressure. r²SCAN relaxed the cells to zero pressure, though a cube keeps a shear stress of about 1 GPa, and aged them: it put a vacancy (neutral, and +2) or a proton at each O, or a hydride beside each metal atom, relaxed, undid that and relaxed again, and kept any form that was over 0.04 eV lower with no O–O or metal–metal bond. A wider search can still find lower ones. A sputtered or ALD film isn't made so, and its structure may differ.", "known_errors": "Against PySCF's r²SCAN with all electrons in 11 small molecules, the gradients at In, Ga and Zn were on average 10 to 12% too small with the usual potentials, and 2 to 4% with semicore ones, which free the next s and p shells. With either they were about 4% too small at O, and 3% too large at H. In four cells of amorphous InGaZnO₄, semicore potentials raised In's by 10%, Ga's by 9% and Zn's by 4%. No value here is corrected for that. In five defects' cells with the usual potentials, a cutoff of 600 eV or four k-points moved an element's in r²SCAN by under 1% on average. No larger cell was tried, and no second code has repeated a film.", "lab_check": "Against seven measured couplings of Zn, Ga and O in crystalline oxides and hydroxides, r²SCAN's median miss was 20%, which misses our bar of 15%, LAK's 20% and HSE06's 18%. r²SCAN's were 20 to 26% too small at three Ga, 43% at the one Zn, and up to 17% too large at three O. With semicore potentials, which we tried afterwards, its median miss was 18%. We found none at In or H, or in a film.", "series": "Quadrupole couplings: added H atoms in amorphous InGaZnO₄", "cell": {"name": "cell 7, site 145", "atoms_with_no_defect": "In24 Ga24 Zn24 O96", "side_Å": 12.85, "film's_density_g/cm³": 5.84}, "charge": "−1", "hydrogen_is": "a hydroxyl", "atoms_within_4_Å_of_the_defect_or_described_below,_by_their_numbers_in_this_cell,_xyz_in_Å": "H 168: 0.00 0.00 0.00; O 138: 0.26 0.91 0.22; O 146: -0.06 -1.76 0.43; Zn 67: 0.21 -1.60 -1.53; Zn 62: 1.27 -0.93 1.62; O 145: -2.32 0.22 -0.18; Ga 35: -1.48 1.68 0.73; In 15: 1.65 1.74 -1.20; O 131: 1.75 -0.55 -2.15; In 10: -2.32 -1.57 1.01; O 86: -1.61 -0.38 2.76; O 75: -1.38 -1.39 -2.73; O 153: 1.69 0.51 2.93; O 81: -0.33 2.82 1.95; O 107: 0.30 1.98 -2.83; Ga 45: -2.93 -0.54 -1.82; O 157: -1.55 3.11 -0.49; O 148: 3.13 -1.14 1.16; Zn 58: -1.65 2.32 -2.19; O 128: 3.35 1.64 -0.02; Zn 56: 0.03 -3.77 0.55; Ga 34: 1.00 2.18 3.04; O 95: 0.08 -3.59 -1.55; In 4: -2.72 -3.91 2.51", "about_this_form": ["In r²SCAN this form's highest filled level lies over the conduction edge or within 0.3 eV of it, so in a larger cell the band may take its electrons.", "Its H is bonded as at charge +1, and metals nearby trap the two further electrons. Except in Ga-rich films with no In, such forms nearly always lie over their site's form at +1 in HSE06, even with the Fermi level at the conduction edge.", "The film doesn't go back once this defect is undone, so its changes include a lasting rearrangement."], "nuclei": [{"nucleus": "²H of atom 168", "is": "a hydroxyl's H", "neighbours_(and_how_many_O_each_metal_has)": "nearest O at 0.975 and 1.82 Å; its O has Ga at 1.97 Å (5 O), In at 2.15 Å (6 O)", "C_Q_MHz": {"r²SCAN": 0.258, "LAK": 0.257, "HSE06": 0.26}, "η": {"r²SCAN": 0.06, "LAK": 0.06, "HSE06": 0.06}}, {"nucleus": "¹⁷O of atom 138", "is": "a hydroxyl's O", "neighbours_(and_how_many_O_each_metal_has)": "Ga at 1.97 Å (5 O), In at 2.15 Å (6 O); H at 0.975 Å", "from_the_defect_Å": 0.98, "in_the_perfect_film": "Zn at 1.99 Å (4 O), Zn at 2.03 Å (4 O), Ga at 2.11 Å (6 O), In at 2.23 Å (6 O)", "moved_from_there_Å": 0.71, "in_the_perfect_film_in_r²SCAN": {"C_Q_MHz": 1.66, "η": 0.83}, "C_Q_MHz": {"r²SCAN": 5.54, "LAK": 5.52, "HSE06": 5.66}, "η": {"r²SCAN": 0.88, "LAK": 0.99, "HSE06": 0.84}}, {"nucleus": "¹¹⁵In of atom 10", "is": "a metal with a share of the trapped electrons", "neighbours": "O at 2.15, 2.23, 2.31, 2.31 and 2.34 Å; nearest metal In at 2.81 Å", "from_the_defect_Å": 2.98, "in_the_perfect_film": "O at 2.05, 2.13, 2.13, 2.15, 2.29 and 2.37 Å; nearest metal Ga at 3.00 Å", "moved_from_there_Å": 0.6, "s_electrons_gained_in_r²SCAN": 0.12, "in_the_perfect_film_in_r²SCAN": {"C_Q_MHz": -212, "η": 0.47}, "C_Q_MHz": {"r²SCAN": -306, "LAK": -324, "HSE06": -330}, "η": {"r²SCAN": 0.33, "LAK": 0.31, "HSE06": 0.33}}, {"nucleus": "¹¹⁵In of atom 4", "is": "a metal with a share of the trapped electrons", "neighbours": "O at 2.18, 2.19, 2.21, 2.24 and 2.40 Å; nearest metal In at 2.81 Å", "from_the_defect_Å": 5.38, "in_the_perfect_film": "O at 2.13, 2.16, 2.16, 2.18, 2.19 and 2.20 Å; nearest metal Zn at 2.93 Å", "moved_from_there_Å": 0.36, "s_electrons_gained_in_r²SCAN": 0.1, "in_the_perfect_film_in_r²SCAN": {"C_Q_MHz": 191, "η": 0.2}, "C_Q_MHz": {"r²SCAN": 216, "LAK": 222, "HSE06": 230}, "η": {"r²SCAN": 0.66, "LAK": 0.77, "HSE06": 0.72}}], "other_atoms_within_4_Å": {"columns": "the atom (and its neighbours), its distance from the defect in Å, C_Q in MHz in the perfect film in r²SCAN, the same here in r²SCAN, LAK and HSE06, and η here in r²SCAN", "rows": ["O 146 (InZn3, was In2GaZn) 1.82 -2.30 1.61 1.56 1.65 0.61", "Zn 67 (4 O) 2.22 -13.2 18.8 19.3 19.0 0.52", "Zn 62 (4 O) 2.26 17.3 20.3 20.7 21.0 0.70", "O 145 (InGa2, was In2Ga2) 2.34 -2.95 4.06 3.86 4.23 0.91", "Ga 35 (5 O, was 6 O) 2.35 13.1 15.1 15.3 15.5 0.94", "In 15 (6 O) 2.68 -270 -222 -222 -235 0.88", "O 131 (In2GaZn) 2.82 3.41 3.65 3.39 3.82 0.37", "O 86 (InGaZn, was InGa2Zn) 3.22 -3.03 -4.01 -3.83 -4.22 0.71", "O 75 (InGaZn2) 3.36 -1.91 2.31 2.23 -2.40 0.97", "O 153 (InGaZn) 3.42 -3.22 4.18 3.90 4.35 0.84", "O 81 (In2Ga2) 3.44 3.33 -1.94 -1.79 -2.03 0.33", "O 107 (In2GaZn) 3.47 -3.54 -3.59 -3.42 -3.77 0.69", "Ga 45 (5 O) 3.49 15.4 15.7 15.6 16.2 0.53", "O 157 (InGaZn2) 3.51 -1.14 2.73 2.57 2.86 0.58", "O 148 (InZn2) 3.52 4.96 4.63 4.27 4.87 0.38", "Zn 58 (4 O) 3.59 -28.8 -26.0 -26.3 -27.3 0.70", "O 128 (InGaZn2) 3.73 3.11 2.73 2.54 2.88 0.37", "Zn 56 (4 O) 3.81 23.5 -20.3 -20.7 -21.1 0.27", "Ga 34 (4 O) 3.87 -12.6 14.1 14.0 14.5 0.75", "O 95 (InZn3) 3.91 2.95 -3.73 -3.51 -3.95 0.38"]}, "run_times": ["r²SCAN ground state, with core levels and field gradients, in VASP, 2 runs (168 to 169 atoms): 541 to 734 s each on 16 vCPUs (AMD EPYC).", "LAK ground state, with core levels and field gradients, in VASP (169 atoms): 1,054 s on 16 vCPUs (AMD EPYC).", "HSE06 ground state, with core levels and field gradients, in VASP (169 atoms): 3,547 s on 16 vCPUs (Intel Xeon)."]}